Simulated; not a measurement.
{"formula": "BaRh2As2", "space_group": "I4/mmm", "property": "a calculation that gave no result", "of": {"calculation": "a search for hops corrected by DFT", "settings": {"ion": "As", "by": "interstitial", "directions": 1}}, "method": {"name": "a search for hops corrected by DFT, for the crystal as relaxed in r²SCAN", "program": "UPET 0.3.1, and the DFT code"}, "structure": {"cell": {"a": 4.052, "c": 13.034}, "sites": [["Ba", "2a", 0, 0, 0], ["Rh", "4d", 0, 0.5, 0.25], ["As", "4e", 0, 0, 0.355]], "relaxed_in": "r²SCAN", "starting_structure": "a calculated one from the Materials Project"}, "ground_state": {"method": "r²SCAN", "program": "dft", "energy_above_hull_meV_per_atom": 0, "magnetic_order": "none"}, "notes_on_the_results": {"notes": ["No barrier is given for interstitial As, since DFT didn't settle the saddle in 10 steps from the learned potential's structure. The search ran in the learned potential PET-MAD, in a supercell of 45 atoms that repeats every 10.8 Å, with the crystal's lattice held. The interstitial is neutral, since the crystal is a metal. As the potential relaxes it in this supercell, without DFT, the interstitial can rest in several forms. Form A is at (0.00, 0.00, 0.50), with 2 As at 2.37 Å and 4 Ba at 3.01 Å. Form B, which is 0.43 eV higher, is a pair of As atoms 2.28 Å apart that share one As site. Form C, which is 0.46 eV higher, is at (0.00, 0.00, 0.16), with 4 Rh at 2.46 Å, 5 As at 2.83 to 2.91 Å and 1 Ba at 2.86 Å. Energies are counted from the interstitial's lowest form, and the potential's values, in the same supercell, are in brackets. Those values, all of the potential's other figures below and the lengths of the hops come from structures that the potential relaxed and DFT didn't. The interstitial's hops calculated in r²SCAN are one from form B to form C, in which 2 atoms move together, by 1.77 and 1.17 Å, with its saddle at 1.36 eV (0.87); one from form B to form B, in which 3 atoms move together, by 2.43, 1.18 and 1.17 Å, at 2.00 eV (0.90). DFT's steps broke off before they had settled the saddle at 2.00 eV, so that energy is only the last step's, and is no result. The potential's own energies, on structures that it relaxed and DFT didn't, give 0.87 eV in this supercell. Taken as they stand, DFT's give a path in the ab plane at 1.36 eV. That figure comes from a run that broke down, so it is no result. The potential's own figures are also in doubt, since the interstitial's forms shift against each other by 0.17 eV between supercells of 45 and 270 atoms. Within one search, any second potential only recalculates the energies, with no atom moved, and its figures aren't given here."]}, "run_times": {"this_calculation": ["The learned potential PET-MAD, relaxations and nudged elastic bands for an interstitial's hops, then single points of the smaller cell in PET-OMat (46 atoms, at least 20 paths, minima and saddles relaxed again with 271 atoms): 54 min on 16 vCPUs (AMD EPYC).", "The learned potential PET-MAD, finite-difference Hessian to precondition DFT's steps, 3 runs (46 atoms): 30 to 36 s each on 4 vCPUs (AMD EPYC), summing to 1.7 min.", "r²SCAN single point, 16 runs (46 atoms, 4×4×4 k-mesh): 26 s to 2.4 min each on 16 vCPUs (AMD EPYC), summing to 25 min.", "Together these used 21 vCPU-hours."]}}